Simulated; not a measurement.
{"formula": "BaZrWN4", "space_group": "P2_1/m", "property": "spin–orbit splittings at the band edges", "method": {"name": "r²SCAN with spin–orbit coupling", "program": "dft", "known_error": "In our tests on 11 semiconductors with no atom heavier than tellurium, r²SCAN's split-off energies were typically 5% under the measured ones (in Carrier and Wei, arXiv:cond-mat/0403409), while its gaps are usually too narrow, and its spin splittings have had only one test against measurement (Sakano et al., arXiv:1205.3005)."}, "notes": ["The bands, and so the gap, were made self-consistent with spin–orbit coupling, with no atom moved.", "The crystal has an inversion, which with time reversal keeps every level twofold, so no band's spins are split.", "Coordinates of k are in the reciprocal axes of the conventional cell.", "The remaining notes are on the crystal's structure and ground state.", "The gap in r²SCAN is typically 20 to 30% too narrow, by our tests."], "values": {"r²SCAN_gap_without_the_coupling_eV": 2.2, "r²SCAN_gap_with_the_coupling_eV": 2.2, "valence_top_at": "zone-boundary point k = (0.5, 0, 0)", "conduction_bottom_at": "near k = (0.32, 0, 0.02)", "valence_spin_splitting_meV": 0, "valence_spin_splitting_coefficient_α_eV_Å": 0, "conduction_spin_splitting_meV": 0, "conduction_spin_splitting_coefficient_α_eV_Å": 0}, "structure": {"cell": {"a": 5.772, "b": 5.906, "c": 7.399, "beta": 108.72}, "sites": [["Ba", "2e", 0.2191, 0.25, 0.4386], ["Zr", "2e", 0.3191, 0.25, 0.9673], ["W", "2e", 0.7728, 0.25, 0.8462], ["N", "2e", 0.001, 0.25, 0.077], ["N", "2e", 0.9729, 0.25, 0.6933], ["N", "4f", 0.4559, 0.5122, 0.177]], "relaxed_in": "r²SCAN", "starting_structure": "a calculated one from the Alexandria database"}, "ground_state": {"method": "r²SCAN", "program": "dft", "energy_above_hull_meV_per_atom": 52, "magnetic_order": "none"}, "notes_on_the_results": {"notes": ["Without the coupling, neither edge is a threefold level that lies clear of the other bands, so no split-off energy is given."]}, "run_times": {"this_property": ["r²SCAN+SOC single point with band energies (14 atoms, 40 k-points, with a search for the band edges over many further k-points): 15 s on 16 vCPUs (AMD EPYC)."]}}